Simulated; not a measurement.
{"material": "Rh(001) on MgO(110) (rock salt structure)", "family": "metal films on oxides and halides", "design": {"metal": "Rh(001)", "substrate": "MgO(110)"}, "interface": "Rh(001) on MgO(110) (rock salt structure)", "metal_structure": "fcc", "model": "A clean film on a clean face, at 0 K. It is strained to a common cell with at least six of its atoms to a layer, and never to a smaller one or a multiple of that, even where the two lattices match, so it usually meets the face at many different sites. The work of adhesion is the work to part them, or twice the metal's surface energy if that is less. The contact angle follows from it by the Young–Dupré equation.", "method": "r²SCAN+rVV10 with PAW at 450 eV, in the DFT code. The learned potential PET-MAD searched for the face's reconstruction and the film's placing, and DFT relaxed the lowest that it found, with the ceramic's lower half held and the film's outer layers rigid. There is no dipole correction. Each material's crystal and surface energy, and an insulator's band edges, were calculated once beforehand, and aren't among this design's timed runs.", "check_against_measurements": {"summary": "The work of adhesion was compared with published wetting, mostly read at second hand (Harding 1970, Ogino 1973, Li 1992, Gladkikh 2015, and others). Nearly all is of liquid drops, whose works were divided by 0.78, the median ratio of the liquids' measured tensions to the calculated surface energies. On 46 pairs, changes were 0.73 J/m² off, against 0.84 for predicting none, but changes of substrate alone were no better than predicting none, and Fe, Co and Ni on silica came out about 1 J/m² too low. So the least change is supported only for a change of metal. A single contact angle, fitted to all pairs, does better, at 0.60. Pairs that reacted in the laboratory were left out, though some are allowed here, such as Ti on MgO. The angle was not scored, and the height and the barrier are unchecked. Three pairs that were found later, on Y₂O₃ and BaTiO₃, were missed by 0.4 to 0.6 J/m², and leave those figures nearly as they are. Only 16 of the listed crystals were compared, so the rest are unchecked, as are films of Sb, Bi and compounds.", "properties": {"work of adhesion": {"bar": "missed, with an error in a change of 0.73 J/m² where at most 0.45 was allowed, and 73% of signs right where 80% were needed", "least_change_taken_as_resolved": "0.8 J/m²"}}, "failed": {"a work of adhesion's change between two substrates": "an error in a change of 0.68 J/m², against a bar of 0.45 and 0.60 for predicting no change"}}, "work_of_adhesion_J_per_m2": 2.16, "work_to_part_J_per_m2": 2.16, "work_to_part_before_sides_relax_J_per_m2": 2.47, "work_to_part_by_PET_MAD_J_per_m2": 1.63, "given_back_as_sides_relax_J_per_m2": {"film": 0.22, "ceramic": 0.09}, "contact_angle_degrees": 107, "metal_surface_energy_J_per_m2": 3.08, "ceramic_surface_energy_mean_of_both_faces_J_per_m2": 2.67, "first_layer_above_highest_ceramic_atom_angstrom": 2.12, "first_layer_to_nearest_ceramic_atom": {"Rh–O": {"least_angstrom": 2.11, "mean_angstrom": 2.58, "film_atoms": 10, "film_atoms_near_the_least": 5, "near_means_within_angstrom": 0.35}, "Rh–Mg": {"least_angstrom": 2.51, "mean_angstrom": 2.68, "film_atoms": 10, "film_atoms_near_the_least": 9, "near_means_within_angstrom": 0.35}}, "in_the_top_angstrom_of_a_cell_of_the_bare_face": "1 O and 1 Mg", "area_angstrom2": 74.7, "film_principal_strains": [0.0506, -0.0095], "angle_as_laid_between_film_shortest_in_plane_bond_and_face_shortest_repeat_degrees": 27.9, "k_mesh": [4, 2, 1], "electron_barrier_with_HSE06_edges_eV": 3.29, "ceramic_HSE06_gap_on_its_mesh_eV": 6.61, "barrier_range_over_the_middle_atoms_eV": 0.3, "barrier_definition": "The bulk's HSE06 conduction edge, lined up on the electrostatic potential at the slab's middle atoms, less the slab's r²SCAN+rVV10 Fermi level. The range is the span of those atoms' line-ups. That span is between single sites of a thin, relaxed slab, and isn't the mean's error. In 173 test designs the innermost atoms alone moved the mean by at most about 0.25 eV.", "bulk_HSE06_and_r2SCAN_edges_seconds_on_16_CPUs": 3, "structure_relaxed_by_PET_MAD": {"cell_angstrom": [[5.933, 0.0, 0.0], [0.0, 12.586, 0.0], [0.0, 0.0, 26.134]], "elements": ["O", "O", "O", "O", "O", "O", "Mg", "Mg", "Mg", "Mg", "Mg", "Mg", "O", "O", "O", "O", "O", "O", "Mg", "Mg", "Mg", "Mg", "Mg", "Mg", "O", "O", "O", "O", "O", "O", "Mg", "Mg", "Mg", "Mg", "Mg", "Mg", "O", "O", "O", "O", "O", "O", "Mg", "Mg", "Mg", "Mg", "Mg", "Mg", "O", "O", "O", "O", "O", "O", "Mg", "Mg", "Mg", "Mg", "Mg", "Mg", "O", "O", "O", "O", "O", "O", "Mg", "Mg", "Mg", "Mg", "Mg", "Mg", "Rh", "Rh", "Rh", "Rh", "Rh", "Rh", "Rh", "Rh", "Rh", "Rh", "Rh", "Rh", "Rh", "Rh", "Rh", "Rh", "Rh", "Rh", "Rh", "Rh", "Rh", "Rh", "Rh", "Rh", "Rh", "Rh", "Rh", "Rh", "Rh", "Rh", "Rh", "Rh", "Rh", "Rh", "Rh", "Rh", "Rh", "Rh", "Rh", "Rh"], "positions_angstrom": [[5.93, 2.1, 5.5], [5.93, 6.295, 5.5], [5.93, 10.49, 5.5], [2.964, 2.1, 5.5], [2.964, 6.295, 5.5], [2.964, 10.49, 5.5], [5.93, 12.585, 5.569], [5.93, 4.195, 5.569], [5.93, 8.39, 5.569], [2.964, 12.585, 5.569], [2.964, 4.195, 5.569], [2.964, 8.39, 5.569], [1.481, 0.0, 6.916], [1.481, 4.196, 6.916], [1.481, 8.391, 6.916], [4.448, 0.0, 6.916], [4.448, 4.196, 6.916], [4.448, 8.391, 6.916], [1.482, 2.097, 6.87], [1.482, 6.293, 6.87], [1.482, 10.488, 6.87], [4.449, 2.097, 6.87], [4.449, 6.293, 6.87], [4.449, 10.488, 6.87], [0.0, 2.098, 8.44], [0.0, 6.293, 8.44], [0.0, 10.488, 8.44], [2.966, 2.098, 8.44], [2.966, 6.293, 8.44], [2.966, 10.488, 8.44], [0.0, 0.0, 8.44], [0.0, 4.195, 8.44], [0.0, 8.39, 8.44], [2.966, 0.0, 8.44], [2.966, 4.195, 8.44], [2.966, 8.39, 8.44], [1.494, -0.006, 9.921], [1.485, 4.194, 9.859], [1.472, 8.397, 9.919], [4.459, -0.007, 9.918], [4.452, 4.195, 9.886], [4.439, 8.397, 9.916], [1.495, 2.094, 9.882], [1.474, 6.294, 9.88], [1.483, 10.488, 9.918], [4.463, 2.09, 9.885], [4.439, 6.298, 9.879], [4.448, 10.488, 9.908], [5.979, 2.1, 11.38], [5.897, 6.287, 11.375], [5.917, 10.492, 11.452], [3.01, 2.106, 11.382], [2.926, 6.29, 11.372], [2.969, 10.481, 11.45], [5.966, 12.599, 11.477], [5.955, 4.195, 11.391], [5.881, 8.373, 11.457], [3.011, 12.601, 11.461], [2.966, 4.192, 11.391], [2.923, 8.375, 11.47], [1.555, 0.009, 12.84], [1.499, 4.198, 12.722], [1.396, 8.376, 12.838], [4.493, 0.105, 12.855], [4.472, 4.203, 12.793], [4.389, 8.277, 12.849], [1.568, 2.149, 12.792], [1.406, 6.24, 12.781], [1.471, 10.482, 12.901], [4.543, 2.211, 12.79], [4.367, 6.184, 12.77], [4.438, 10.484, 12.866], [3.174, 3.483, 15.006], [0.742, 2.281, 15.202], [4.438, 0.742, 14.897], [2.148, 6.06, 15.203], [5.634, 4.823, 14.968], [3.188, 9.942, 15.158], [0.976, 8.476, 14.906], [4.387, 7.621, 14.89], [1.924, 12.459, 14.908], [5.641, 10.993, 15.164], [4.919, 2.917, 16.88], [2.648, 1.629, 16.827], [0.236, 0.385, 16.892], [3.891, 5.398, 16.878], [1.423, 4.177, 16.865], [5.053, 9.191, 16.9], [2.651, 7.944, 16.889], [0.225, 6.704, 16.811], [3.764, 11.733, 16.899], [1.444, 10.457, 16.933], [3.22, 3.535, 18.74], [0.847, 2.276, 18.74], [4.407, 1.018, 18.74], [2.034, 6.052, 18.74], [5.593, 4.794, 18.74], [3.22, 9.828, 18.74], [0.847, 8.569, 18.74], [4.407, 7.311, 18.74], [2.034, 12.345, 18.74], [5.593, 11.086, 18.74], [5.0, 2.906, 20.634], [2.627, 1.647, 20.634], [0.254, 0.389, 20.634], [3.814, 5.423, 20.634], [1.44, 4.164, 20.634], [5.0, 9.198, 20.634], [2.627, 7.94, 20.634], [0.254, 6.681, 20.634], [3.814, 11.716, 20.634], [1.44, 10.457, 20.634]]}, "structure_relaxed_by_DFT": {"cell_angstrom": [[5.933, 0.0, 0.0], [0.0, 12.586, 0.0], [0.0, 0.0, 26.134]], "elements": ["O", "O", "O", "O", "O", "O", "Mg", "Mg", "Mg", "Mg", "Mg", "Mg", "O", "O", "O", "O", "O", "O", "Mg", "Mg", "Mg", "Mg", "Mg", "Mg", "O", "O", "O", "O", "O", "O", "Mg", "Mg", "Mg", "Mg", "Mg", "Mg", "O", "O", "O", "O", "O", "O", "Mg", "Mg", "Mg", "Mg", "Mg", "Mg", "O", "O", "O", "O", "O", "O", "Mg", "Mg", "Mg", "Mg", "Mg", "Mg", "O", "O", "O", "O", "O", "O", "Mg", "Mg", "Mg", "Mg", "Mg", "Mg", "Rh", "Rh", "Rh", "Rh", "Rh", "Rh", "Rh", "Rh", "Rh", "Rh", "Rh", "Rh", "Rh", "Rh", "Rh", "Rh", "Rh", "Rh", "Rh", "Rh", "Rh", "Rh", "Rh", "Rh", "Rh", "Rh", "Rh", "Rh", "Rh", "Rh", "Rh", "Rh", "Rh", "Rh", "Rh", "Rh", "Rh", "Rh", "Rh", "Rh"], "positions_angstrom": [[5.93, 2.1, 5.5], [5.93, 6.295, 5.5], [5.93, 10.49, 5.5], [2.964, 2.1, 5.5], [2.964, 6.295, 5.5], [2.964, 10.49, 5.5], [5.93, 12.585, 5.569], [5.93, 4.195, 5.569], [5.93, 8.39, 5.569], [2.964, 12.585, 5.569], [2.964, 4.195, 5.569], [2.964, 8.39, 5.569], [1.481, 0.0, 6.916], [1.481, 4.196, 6.916], [1.481, 8.391, 6.916], [4.448, 0.0, 6.916], [4.448, 4.196, 6.916], [4.448, 8.391, 6.916], [1.482, 2.097, 6.87], [1.482, 6.293, 6.87], [1.482, 10.488, 6.87], [4.449, 2.097, 6.87], [4.449, 6.293, 6.87], [4.449, 10.488, 6.87], [0.0, 2.098, 8.44], [0.0, 6.293, 8.44], [0.0, 10.488, 8.44], [2.966, 2.098, 8.44], [2.966, 6.293, 8.44], [2.966, 10.488, 8.44], [0.0, 0.0, 8.44], [0.0, 4.195, 8.44], [0.0, 8.39, 8.44], [2.966, 0.0, 8.44], [2.966, 4.195, 8.44], [2.966, 8.39, 8.44], [1.494, -0.003, 9.919], [1.486, 4.194, 9.871], [1.471, 8.393, 9.916], [4.46, -0.004, 9.919], [4.453, 4.194, 9.908], [4.438, 8.394, 9.916], [1.495, 2.095, 9.873], [1.475, 6.294, 9.869], [1.482, 10.488, 9.906], [4.462, 2.092, 9.874], [4.441, 6.297, 9.869], [4.448, 10.488, 9.897], [5.975, 2.106, 11.374], [5.898, 6.276, 11.37], [5.915, 10.492, 11.435], [3.014, 2.115, 11.378], [2.934, 6.283, 11.366], [2.972, 10.479, 11.434], [5.961, 12.594, 11.457], [5.961, 4.192, 11.393], [5.882, 8.38, 11.43], [3.011, 12.594, 11.436], [2.962, 4.196, 11.391], [2.931, 8.38, 11.451], [1.555, 0.007, 12.81], [1.504, 4.196, 12.743], [1.399, 8.376, 12.806], [4.488, 0.103, 12.856], [4.476, 4.202, 12.873], [4.397, 8.279, 12.853], [1.557, 2.126, 12.766], [1.425, 6.264, 12.752], [1.474, 10.482, 12.866], [4.531, 2.186, 12.756], [4.387, 6.211, 12.737], [4.439, 10.478, 12.846], [3.145, 3.531, 14.895], [0.769, 2.275, 15.164], [4.43, 0.836, 14.896], [2.089, 6.07, 15.167], [5.638, 4.798, 14.864], [3.2, 9.903, 15.133], [0.947, 8.53, 14.869], [4.371, 7.519, 14.899], [1.933, 12.405, 14.875], [5.613, 11.037, 15.137], [4.905, 2.914, 16.802], [2.644, 1.638, 16.79], [0.244, 0.398, 16.841], [3.894, 5.437, 16.795], [1.42, 4.173, 16.805], [5.058, 9.193, 16.838], [2.623, 7.948, 16.839], [0.221, 6.713, 16.79], [3.749, 11.743, 16.838], [1.437, 10.468, 16.872], [3.213, 3.545, 18.679], [0.84, 2.286, 18.679], [4.4, 1.028, 18.679], [2.027, 6.062, 18.679], [5.586, 4.803, 18.679], [3.213, 9.838, 18.679], [0.84, 8.579, 18.679], [4.4, 7.32, 18.679], [2.027, 12.355, 18.679], [5.586, 11.096, 18.679], [4.993, 2.916, 20.573], [2.62, 1.657, 20.573], [0.247, 0.398, 20.573], [3.806, 5.433, 20.573], [1.433, 4.174, 20.573], [4.993, 9.208, 20.573], [2.62, 7.95, 20.573], [0.247, 6.691, 20.573], [3.806, 11.726, 20.573], [1.433, 10.467, 20.573]]}, "run_times": ["search of a film's placings with PET-MAD (112 atoms): 63 s on 16 vCPUs (AMD EPYC).", "r²SCAN+rVV10 relaxation of a slab, 5 runs (40 to 112 atoms): 19 to 269 s each on 16 vCPUs (AMD EPYC, Intel Xeon).", "r²SCAN+rVV10 levels of a slab (112 atoms): 68 s on 16 vCPUs (AMD EPYC)."]}